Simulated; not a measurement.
{"series": "β-Hydride elimination from OiPr in M(NMe2)3(OiPr), in the gas", "what_changes": "the central atom, M", "about": "These values are gathered from the members' own records, and the series may have further members that aren't given here. A pair of members is compared in the methods that have both. The methods disagree on it if two put it in opposite orders, each by more than any stated margin, and it's otherwise too close to tell if one is within that margin. Signs are counted likewise. A percentage is null where the mean size is within the margin. Agreement between methods doesn't show that they're right.", "quantities": [{"quantity": "the reaction's enthalpy at 298 K, in kJ/mol", "methods_and_checks": ["Single points, in Gaussian bases, on PBE0-D3(BJ) structures, with shared vibrational and spin–orbit terms. CCSD(T) is in a triple-zeta basis, with MP2's correction to quadruple zeta. A member may never have been made. The check that follows covers only the members that are marked as within it. On 16 measured enthalpies of reductive elimination (of H2, CH4, SiH4 or a halogen, mostly from groups 13 and 14), ωB97M-V is off by a mean of 11 kJ/mol (3.7%), and passes the marks that were set beforehand."], "members": [{"member": "Ti(NMe2)3(OiPr)", "ωB97M-V": 205.6, "PBE0-D3(BJ)": 215.4, "r²SCAN-D4": 215.4, "ωB97M(2)": 213.4, "CCSD(T)": 218.4}, {"member": "Zr(NMe2)3(OiPr)", "ωB97M-V": 215.4, "PBE0-D3(BJ)": 220.1, "r²SCAN-D4": 216.6, "ωB97M(2)": 219.0, "CCSD(T)": 221.4}, {"member": "Hf(NMe2)3(OiPr)", "ωB97M-V": 214.2, "PBE0-D3(BJ)": 218.2, "r²SCAN-D4": 216.8, "ωB97M(2)": 218.0, "CCSD(T)": 227.2}, {"member": "Si(NMe2)3(OiPr)", "ωB97M-V": 173.0, "PBE0-D3(BJ)": 169.3, "r²SCAN-D4": 168.6, "ωB97M(2)": 169.7, "CCSD(T)": 174.7}], "agreement": {"margin": 4.0, "all methods": {"on_each_member's_sign": {"agree": 4, "disagree": 0}, "on_each_pair's_order": {"agree": 3, "disagree": 0, "too_close_to_tell": 3}}, "PBE0-D3(BJ) against ωB97M-V": {"on_each_member's_sign": {"agree": 4, "disagree": 0}, "on_each_pair's_order": {"agree": 4, "disagree": 0, "too_close_to_tell": 2}, "mean_difference": 3.7, "mean_absolute_difference_as_percent_of_the_mean_size": 2.7, "mean_absolute_difference_in_changes_between_members_as_percent_of_their_mean_size": 30.3}, "r²SCAN-D4 against ωB97M-V": {"on_each_member's_sign": {"agree": 4, "disagree": 0}, "on_each_pair's_order": {"agree": 3, "disagree": 0, "too_close_to_tell": 3}, "mean_difference": 2.3, "mean_absolute_difference_as_percent_of_the_mean_size": 2.2, "mean_absolute_difference_in_changes_between_members_as_percent_of_their_mean_size": 32.4}, "ωB97M(2) against ωB97M-V": {"on_each_member's_sign": {"agree": 4, "disagree": 0}, "on_each_pair's_order": {"agree": 5, "disagree": 0, "too_close_to_tell": 1}, "mean_difference": 2.98, "mean_absolute_difference_as_percent_of_the_mean_size": 2.3, "mean_absolute_difference_in_changes_between_members_as_percent_of_their_mean_size": 24.7}, "CCSD(T) against ωB97M-V": {"on_each_member's_sign": {"agree": 4, "disagree": 0}, "on_each_pair's_order": {"agree": 4, "disagree": 0, "too_close_to_tell": 2}, "mean_difference": 8.38, "mean_absolute_difference_as_percent_of_the_mean_size": 4.1, "mean_absolute_difference_in_changes_between_members_as_percent_of_their_mean_size": 30.0}}}]}